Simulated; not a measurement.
{"molecule": "SiF(OMe)2", "what": "The cross section and rate for the ionisation of fluorodimethoxosilicon by electrons, with its polarisability, in the gas", "formula": "C2H6FO2Si", "ligands": {"OMe": "methoxo"}, "about": "Each species is calculated as one molecule in vacuum, in its lowest form found. Molecules are chosen to fill series, and some have never been made.", "series": ["The ions of Si(OMe)2X, in the gas", "The ions of SiFX2, in the gas", "The ions of SiF₃₋ₙ(OMe)ₙ, in the gas", "The ions of SiF(OMe)ₙ, in the gas"], "method": {"structure": "The lowest form found of the neutral, a doublet, from starts that the learned potential OrbMol-v2 proposed. It was relaxed in ωB97X-D3(BJ), in PySCF.", "cross_section": "The binary-encounter-Bethe (BEB) model of Kim and Rudd (Phys. Rev. A 50, 3954), a formula with no fitted constant, on the binding and kinetic energies of Hartree–Fock orbitals from PySCF 2.15.1. Those are in def2-TZVP. The level with the largest share (97%) of the orbital that ωB97X-D3(BJ)'s ion lacks is moved to ωB97M-V's vertical ionisation energy, as is any that lies above that, and the others keep Hartree–Fock's energies, which are often too deep. The rates depend strongly on those levels, so they're rougher than the peak. It's the total over all the ions that a collision gives, but leaves out excitation followed by autoionisation. Orbitals of like energies are listed together. Atoms beyond Ne have that basis uncontracted, and SBKJC core potentials, after Huo and Kim (Chem. Phys. Lett. 319, 576). Ionisation from those cores is left out.", "on_G₀W₀'s_levels": "The same sum, on ωB97X-D3(BJ)'s orbitals in that basis, with their binding energies from PySCF's G₀W₀ (density-fitted, by analytic continuation), and with no level moved. Each estimates a band of the photoelectron spectrum, without spin–orbit coupling, though beyond about 20 eV a real band often breaks up into satellites. Levels that DFT puts deeper than 40 eV only keep DFT's energies, and are marked so. A level's make-up is Löwdin's, in the free atoms' orbitals. Each spin has levels of its own, which only roughly stand for the ion's multiplets.", "dipole_and_polarisability": "ωB97M-V without its VV10 term, in PySCF, with all electrons in x2c-TZVPPall and diffuse functions. The polarisability is the electronic part alone, from the dipole in small static fields."}, "checks_against_measurements": ["On 13 measured peak cross sections of main-group molecules (etchants, CO2 and halides of Si, Ga, Ge and Sn), BEB on Hartree–Fock's levels is off by a mean of 1.54 Å² (20.6%), and it misses the limits that were set beforehand (20% in values, 50% in their differences, and 85% of those with the right sign). Its mean signed error is -9.8%, and its largest is 3.71 Å². Its differences between related molecules are 38% off, and 10 of the 11 that are clearly not zero have the right sign. On those 13, BEB on G₀W₀'s levels is off by 22.7%, and misses the limits too. On 7 more (alcohols, oxides of nitrogen and C2H2), which are too few to judge, the two are off by 12.5% and 20.6%, or 16.1% and 19.5% with a rough value for SiMe4.", "The rates, and the cross sections away from the peak, aren't checked.", "On 240 measured photoelectron bands up to 20 eV, of 50 small closed-shell molecules with no metal (matched in order), G₀W₀ is off by a mean of 0.24 eV (1.6%) and at most 1.0 eV, which passes the limit of 3% that was set beforehand. On 58 measured first bands of closed shells, many with heavy atoms, G₀W₀ is off by a mean of 0.15 eV (1.3%) and at most 0.5 eV, which passes the limit of 3% that was set beforehand. Radicals' aren't checked.", "On 16 measured polarisabilities (of hydrides, halides, three metallocenes and OsO4), ωB97M-V is off by a mean of 0.31 Å³ (3.6%), which passes the limit of 6% that was set beforehand, as do its trends. It had no case like this one, so this counts as unchecked."], "vertical_ionisation_energy_eV": {"ωB97M-V": 8.31, "PBE0-D3(BJ)": 8.47, "r²SCAN-D4": 8.39, "B2GP-PLYP-D3(BJ)": 8.38, "CCSD(T)": 8.41}, "Hartree–Fock_orbitals_[binding_eV,kinetic_eV,electrons]": [[9.7, 33.0, 1, "moved to the ionisation energy"], [12.6, 52.8, 1], [12.9, 50.8, 2], [13.3, 49.0, 3], [13.6, 49.2, 1], [14.0, 42.6, 1], [16.6, 48.3, 4], [17.2, 51.7, 3], [17.4, 43.0, 2], [17.7, 55.9, 1], [17.9, 63.8, 1], [18.3, 63.5, 1], [18.7, 55.8, 4], [20.3, 59.9, 1], [20.8, 58.6, 1], [25.6, 41.4, 4], [36.9, 69.8, 3], [37.5, 68.4, 1], [43.0, 102.2, 2], [307.1, 436.0, 4], [559.5, 794.4, 4], [715.1, 1013.4, 2]], "BEB_cross_section_Å²": {"10 eV": 0.174, "12 eV": 0.373, "15 eV": 0.984, "20 eV": 2.79, "30 eV": 6.46, "50 eV": 10.1, "70 eV": 11.2, "100 eV": 11.4, "200 eV": 9.65, "500 eV": 5.95, "1000 eV": 3.68}, "its_peak": {"eV": 90, "Å²": 11.5}, "BEB_rate_coefficient_for_Maxwellian_electrons_m³_per_s": {"kT = 2 eV": {"value": 2.3e-16, "with_the_methods'_highest_and_lowest_ionisation_energies": [2.1e-16, 2.3e-16]}, "kT = 3 eV": {"value": 1.6e-15, "with_the_methods'_highest_and_lowest_ionisation_energies": [1.6e-15, 1.6e-15]}, "kT = 5 eV": {"value": 1.1e-14, "with_the_methods'_highest_and_lowest_ionisation_energies": [1.1e-14, 1.1e-14]}, "kT = 10 eV": {"value": 6.4e-14, "with_the_methods'_highest_and_lowest_ionisation_energies": [6.3e-14, 6.4e-14]}}, "on_G₀W₀'s_levels": {"G₀W₀_levels_[binding_eV,kinetic_eV,electrons,make-up]": [[8.7, 36.6, 1, "31% Si 3s, 29% Si 3p"], [11.5, 56.2, 2, "72% O 2p"], [12.0, 54.0, 2, "63% O 2p"], [12.3, 52.5, 2, "58% O 2p"], [12.5, 52.0, 1, "54% O 2p"], [12.9, 47.9, 1, "42% O 2p"], [15.2, 73.7, 2, "70% F 2p"], [15.5, 72.0, 2, "76% F 2p"], [15.6, 41.8, 2, "42% C 2p, 29% O 2p"], [16.0, 49.0, 2, "32% C 2p, 28% O 2p"], [16.2, 38.3, 3, "41% C 2p, 26% O 2p"], [16.4, 39.4, 1, "33% C 2p, 30% O 2p"], [17.1, 48.4, 2, "41% O 2p, 25% C 2p"], [17.1, 58.3, 2, "41% F 2p, 24% O 2p"], [18.6, 50.8, 2, "28% O 2p, 26% F 2p"], [23.1, 43.2, 4, "38% C 2s, 29% H 1s"], [31.4, 70.2, 3, "66% O 2s"], [32.0, 68.6, 1, "65% O 2s"], [36.9, 102.2, 2, "86% F 2s"], [281.0, 435.6, 4, "99% C 1s", "DFT's"], [523.2, 793.8, 4, "100% O 1s", "DFT's"], [673.4, 1012.9, 2, "100% F 1s", "DFT's"]], "BEB_cross_section_Å²": {"10 eV": 0.106, "12 eV": 0.313, "15 eV": 1.22, "20 eV": 3.64, "30 eV": 7.79, "50 eV": 11.7, "70 eV": 12.9, "100 eV": 13.0, "200 eV": 10.8, "500 eV": 6.62, "1000 eV": 4.08}, "its_peak": {"eV": 86, "Å²": 13.1}, "BEB_rate_coefficient_for_Maxwellian_electrons_m³_per_s": {"kT = 2 eV": 2.3e-16, "kT = 3 eV": 1.9e-15, "kT = 5 eV": 1.3e-14, "kT = 10 eV": 7.7e-14}, "agreement": "Its first level, at 8.74 eV, is 5% above ωB97M-V's vertical ionisation energy. Its peak is 14% above that on Hartree–Fock's levels, and its rate at kT = 3 eV is 15% above theirs."}, "in_ωB97M-V": {"dipole_moment_D": 2.39, "mean_polarisability_Å³": 9.21}, "atoms_in_ωB97X-D3(BJ)_Å": "Si 0.000 0.000 0.000; F -1.559 -0.332 0.180; C 1.878 0.676 1.827; O 0.631 0.075 1.499; H 2.711 0.084 1.437; H 1.950 0.712 2.915; H 1.938 1.691 1.426; C -0.365 1.850 -1.957; O 0.183 1.468 -0.702; H -0.098 2.893 -2.132; H -1.454 1.755 -1.951; H 0.045 1.238 -2.767", "run_times": ["ωB97X-D3(BJ) relaxations of a neutral species, with its vibrations, and its single points in four functionals and with spin–orbit coupling, and its ions at that structure, its Hartree–Fock orbitals and its dipole in small fields, in PySCF (12 atoms): 1,254 s on 4 vCPUs (AMD EPYC).", "ωB97X-D3(BJ) single points of a neutral and its cation, with the neutral's Hartree–Fock orbitals and G0W0 levels, in PySCF (12 atoms): 115 s on 4 vCPUs (Intel Xeon)."]}